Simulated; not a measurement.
{"formula": "Ca3Hf2ZrN6", "space_group": "C2/m", "property": "lattice thermal conductivity", "of": {"temperature_K": 600}, "method": {"name": "the phonons' Boltzmann equation with three-phonon, four-phonon and isotope scattering, and wave-like tunnelling between branches, on forces from r²SCAN", "program": "The DFT code, phono3py 4.13 and FourPhonon 1.3, with our own scripts for the force constants", "known_error": "In our test of r²SCAN near 300 K on 7 crystals with such strongly damped phonons, it was typically a factor of 1.4 from the measured value, and mostly too low."}, "notes": ["Hf and Zr are ordered here on sites with like surroundings, over which a real sample may mix them at random. The conductivity is the ordered model's. Scattering by disorder is left out, so the disordered alloy's may be several times lower, above all where it mixes unlike masses.", "The conductivity is a mean over directions, for the perfect lattice as it is at 0 K, whether or not that survives to this temperature.", "The force constants were fitted to the forces in 118 randomly displaced supercells, with Born charges found by perturbation theory with r²SCAN.", "The strongest bonds set the cubic forces' share, which says little of a loosely held atom.", "The carriers' medians are weighted by the heat that each mode carries, and that of the free path needn't be the product of the other two. These medians follow whichever modes still carry the heat, so more scattering can raise them.", "Branches are counted from the lowest at each wavevector.", "The phonons' mesh has 810 wavevectors, and a listed mode's share of the heat is that of all its equivalent wavevectors together. The modes nearest Γ also stand for the longer waves that the mesh misses, so their shares, and those of the lowest frequencies, depend on the mesh.", "Tunnelling between branches is in the conductivity, and is left out of the shares of the heat and of the medians.", "Wavevectors q are in the reciprocal axes of the conventional cell.", "The values leave out spin–orbit coupling."], "caution": "Some of these results are doubtful; see the notes after them.", "structure": {"cell": {"a": 5.697, "b": 9.867, "c": 5.901, "beta": 108.77}, "sites": [["Ca", "2a", 0, 0, 0], ["Ca", "4g", 0, 0.3333, 0], ["Hf", "4h", 0, 0.1667, 0.5], ["Zr", "2d", 0, 0.5, 0.5], ["N", "4i", 0.2357, 0, 0.7136], ["N", "8j", 0.2389, 0.3322, 0.7136]], "relaxed_in": "r²SCAN", "starting_structure": "a calculated one from the Alexandria database"}, "values": {"conductivity_W_per_m_K": 4.6, "conductivity_by_axis_W_per_m_K": {"a": 5.3, "b": 5.0, "c": 3.6}, "principal_conductivities_W_per_m_K": [3.4, 5.0, 5.3], "isotopically_pure_conductivity_W_per_m_K": 4.6, "conductivity_in_100_nm_grains_W_per_m_K": 3.5, "conductivity_by_axis_within_one_100_nm_grain_W_per_m_K": {"a": 4.2, "b": 4.1, "c": 2.5}, "frequency_below_which_heat_is_carried_in_100_nm_grains_cm-1": {"50%": 119, "90%": 372}, "percent_of_heat_by_the_lowest_three_branches_in_100_nm_grains": 49, "lattice_thermal_diffusivity_mm2_per_s": 1.5, "isochoric_heat_capacity_MJ_per_m3_K": 2.97, "heat_carriers": {"median_free_path_nm": 15, "median_speed_km_per_s": 3.7, "median_lifetime_ps": 3.9, "percent_of_heat_capacity_that_carries_half_the_heat": 0.74}, "frequency_below_which_heat_is_carried_cm-1": {"50%": 84, "90%": 316}, "percent_of_heat_by_frequency_cm-1": {"0 to 50": 30, "50 to 100": 27, "100 to 150": 9, "150 to 200": 6, "200 to 250": 10, "250 to 300": 6, "300 to 350": 4, "350 to 400": 3, "400 to 450": 2, "over 450": 3}, "percent_of_heat_by_branch": {"1": 10, "2": 26, "3": 26, "4": 2, "5": 2, "6": 2, "7 to 36": 33}, "modes_that_carry_the_most_heat": [{"branch": 3, "at": "q = (0, 0, 1/9)", "equivalent_wavevectors": 2, "frequency_cm-1": 47, "speed_km_per_s": 6.9, "lifetime_ps": 35, "percent_of_heat": 4.8}, {"branch": 3, "at": "q = (1/9, 0, 0)", "equivalent_wavevectors": 2, "frequency_cm-1": 50, "speed_km_per_s": 7.1, "lifetime_ps": 27, "percent_of_heat": 4.1}, {"branch": 2, "at": "q = (1/9, 0, −1/9)", "equivalent_wavevectors": 2, "frequency_cm-1": 35, "speed_km_per_s": 4.3, "lifetime_ps": 57, "percent_of_heat": 3.2}, {"branch": 3, "at": "q = (0, 1/5, 0)", "equivalent_wavevectors": 2, "frequency_cm-1": 50, "speed_km_per_s": 7.2, "lifetime_ps": 19, "percent_of_heat": 3.1}, {"branch": 2, "at": "q = (0, 1/5, 1/9)", "equivalent_wavevectors": 4, "frequency_cm-1": 43, "speed_km_per_s": 4.3, "lifetime_ps": 29, "percent_of_heat": 2.8}, {"branch": 3, "at": "q = (1/9, 1/5, −1/9)", "equivalent_wavevectors": 4, "frequency_cm-1": 73, "speed_km_per_s": 6.6, "lifetime_ps": 9.9, "percent_of_heat": 2.2}, {"branch": 3, "at": "q = (1/9, 1/5, 0)", "equivalent_wavevectors": 4, "frequency_cm-1": 69, "speed_km_per_s": 6.8, "lifetime_ps": 7.4, "percent_of_heat": 1.8}, {"branch": 1, "at": "q = (1/9, 0, −1/9)", "equivalent_wavevectors": 2, "frequency_cm-1": 34, "speed_km_per_s": 3.9, "lifetime_ps": 35, "percent_of_heat": 1.6}], "heat_capacity_weighted_anharmonic_linewidth_percent_of_frequency": 5.2, "cubic_forces_at_classical_thermal_displacements_percent_of_harmonic": 16, "four_phonon_percent_of_heat_carrying_phonons_scattering": 13, "tunnelling_percent_of_conductivity": 14}, "ground_state": {"method": "r²SCAN", "program": "dft", "energy_above_hull_meV_per_atom": 1, "magnetic_order": "none"}, "notes_on_the_results": {"notes": ["The direction of the lowest principal value lies 3° from the normal to a and b.", "The conductivity would be 15% higher without four-phonon scattering, and unchanged in the relaxation-time approximation.", "Our own correction for the longest sound waves, which phono3py's mesh samples poorly, gives 12% of the conductivity.", "The grains' walls are taken to scatter every phonon. The conductivity in grains includes 0.64 W/(m K) of tunnelling, which was calculated again with the walls' scattering added to the modes' widths. The values by axis within one grain include tunnelling.", "Tunnelling isn't calculated again for the mean values without four-phonon scattering and with one isotope of each element, but is held at 0.64 W/(m K).", "By the fitted force constants, the lowest optical mode at Γ is 114 cm⁻¹, moving the atoms mostly along c, with 97% of its kinetic energy on Hf; and the lowest mode of the waves that double the cell, at q = (0, 0, 1/2), is 67 cm⁻¹, moving the atoms mostly along b, with 80% of its kinetic energy on Hf and 18% on Zr. A mode can be low because its atoms are heavy, so these shares needn't show which atom is held most loosely.", "At 600 K its phonons are strongly damped. Heat then also shifts their frequencies, which is left out, and can change the value by a third or more.", "A separate calculation of its harmonic spectrum, by frozen waves, found no imaginary mode at its own wavevectors.", "The remaining notes are on the crystal's structure and ground state.", "At its size, the gap in r²SCAN is typically 20 to 40% too narrow, by our tests, and can be under half the real one."]}, "run_times": {"this_property": ["Drawing of randomly displaced supercells: 1 s on 4 vCPUs (Intel Xeon).", "r²SCAN single point, 92 runs: from 9 s (60 atoms, 6 k-points) to 25 s (60 atoms, 12 k-points) on 16 vCPUs, summing to 22 min.", "r²SCAN single point, 30 runs: from 21 s (36 atoms, 9 k-points) to 33 s (48 atoms, 9 k-points) on 4 vCPUs (AMD EPYC), summing to 14 min.", "r²SCAN DFPT permittivity and Born charges with their ground state (12 atoms, 100 k-points, further k-points of its own for the field's response): 45 s on 16 vCPUs (AMD EPYC).", "phono3py and FourPhonon, phonon Boltzmann transport with three-phonon scattering and randomly sampled four-phonon processes, after a fit of force constants to given forces (12 atoms, 810 three-phonon q-points): 8.7 min on 16 vCPUs (AMD EPYC).", "Together these used 9.4 vCPU-hours."]}}